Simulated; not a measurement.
{"material": "amorphous SiO₂/largely crystalline HfO₂ with an oxide layer of 75% Sr and 25% Al", "family": "dipole layers between amorphous silica and largely crystalline hafnia", "design": {"dopant": "Al", "codopant": "Sr", "share": 75}, "added_cations_1e14_per_cm2": {"Al": 1.81, "Sr": 5.44}, "method": "Learned potentials made this structure. NEP89 quenched the two films, and PET-MAD relaxed them, and then, with every mass set to 25 u, melted the middle of the stack at 5000 K, held it at 3200 K for 4.5 ps, cooled it to 1400 K in 9 ps and then to 100 K, and relaxed it. r²SCAN at 500 eV (PAW, Γ point, dipole correction) then relaxed it for up to 12 steps, towards 0.12 eV/Å. Atoms tagged 0 stayed where the potentials put them, and those tagged 2 moved as one body. The undoped stacks' and crystalline oxides' values were calculated beforehand in the DFT code, with the same PAW files. A threshold shift is the vacuum step of a blank, which is the same stack with a layer of HfO₂, less this stack's.", "check_against_measurements": "This method missed its check: for six elements, differences between mean shifts were 0.32 V off, where 0.25 was allowed and predicting no change gives 0.44. That supports a large change's direction, and not its size. The other quantities are unchecked. Measured with Al alone, in other stacks: +40 mV for each 10¹⁴/cm² (Suarez-Segovia et al., IEEE Electron Device Letters), and +0.12 V for 0.56 nm of its oxide (Zheng et al., IEEE Transactions on Electron Devices, 2022). Measured with Sr alone, in other stacks: the most negative of five caps of unknown dose (Kirsch et al., Applied Physics Letters, 2008), whose shifts were 0.25 to 0.6 V in size (Sivasubramani et al., VLSI Symposium 2007).", "limits": "There is no silicon channel, gate metal or fixed charge, and the layer was put at the interface by hand. The potentials have no explicit long-range electrostatics. PET-MAD's energies favour large dipoles more than r²SCAN's do, so it probably exaggerates differences between layers. The slab's free faces can set its gap. The melt's height is fixed by an assumed volume for each oxide, which the added thickness mostly repeats.", "note": "This is one small glass. Its step scatters from glass to glass by 0.6 to 1.2 V, depending on the layer, so only the mean of many is a prediction. A state's shares are as the DFT code divides it among the atoms, and another division would give other shares.", "zero_of_the_shifts": "The blank only adds HfO₂ to HfO₂, which should shift nothing, yet its vacuum step lies 0.26 ± 0.05 V from that of the stack with no layer, for an unknown cause. So the zero of these shifts is unsure by about that much, and those from the blank were mostly more negative than the measured ones.", "threshold_shift_of_all_cells_V": {"mean": -0.864, "standard_error": 0.083, "cells": 128, "mean_from_the_stack_with_no_layer": -0.599}, "r2SCAN": {"vacuum_step_hafnia_less_silica_eV": -0.379, "slab_gap_eV": 4.303, "highest_filled_state_shares": {"Si": 0.0, "O": 0.95, "Hf": 0.04, "Sr": 0.0, "Al": 0.0}, "lowest_empty_state_shares": {"Si": 0.1, "O": 0.64, "Hf": 0.09, "Sr": 0.15, "Al": 0.02}, "threshold_shift_V": -0.869, "largest_force_left_eV_per_angstrom": 0.082, "dopants": {"Al": {"effective_coordination_number": 3.94, "oxygen_bond_angstrom": 1.758, "share_of_its_oxygens_on_Si": 0.14, "share_of_its_oxygens_on_Hf": 0.86}, "Sr": {"effective_coordination_number": 5.37, "oxygen_bond_angstrom": 2.52, "share_of_its_oxygens_on_Si": 0.52, "share_of_its_oxygens_on_Hf": 0.56}}, "Si_O_Si_bridges": 43, "oxygens_on_one_Si": 10, "O_O_bonds": 0}, "structure_from_the_learned_potentials": {"cell_angstrom": [10.5, 10.5, 29.0], "elements": "Si O O O O O O Si O Si O O Si O Si Si O O O O O O O Si O Si Si Si O Si O O Si O Si O O O Si Si O O O O O O Si Si O O O O O O Si Si O O O O O Si Si O O O O Si O Si O Si Hf O O Hf O O Hf Hf Hf O O Hf O O Hf O O O O O O Hf Hf O O Hf O O O O O O O O Hf O O Hf O O Hf Hf O O Hf O O O O O O Hf O Hf O O O Hf O O O Hf Hf Hf Hf O O O O O Hf Hf O Sr Sr O O O O Sr O Al Al O Sr Sr O O Sr", "tags": "11101010101011101001100101010110001111101001011000011100110100110100000121111222111222112121221211121112111222122122121122212111121221212121222211111111111111111", "positions_angstrom": [[8.537, 3.706, 11.673], [3.021, 1.225, 12.451], [9.256, 9.662, 14.157], [4.388, 4.452, 6.174], [1.484, 2.119, 14.587], [7.135, 4.186, 6.107], [2.322, 3.661, 11.598], [8.097, 5.47, 6.483], [8.077, 2.143, 11.902], [2.338, 1.19, 5.918], [6.482, 1.363, 9.903], [5.652, 2.505, 7.552], [5.28, 7.282, 9.686], [6.59, 6.366, 10.144], [0.126, 9.032, 13.501], [0.326, 8.301, 8.544], [7.817, 8.242, 11.651], [5.387, 7.601, 8.152], [7.51, 8.94, 7.085], [6.529, 10.441, 12.096], [9.062, 0.088, 16.573], [2.685, 3.723, 7.886], [7.8, 0.941, 7.676], [1.024, 4.029, 10.664], [9.202, 10.196, 5.53], [7.463, 0.882, 11.098], [0.176, 9.542, 5.861], [8.509, 9.429, 15.583], [9.549, 5.746, 5.782], [3.434, 2.447, 11.437], [10.332, 8.821, 11.918], [5.148, 8.707, 5.89], [6.307, 1.23, 8.323], [0.181, 9.492, 7.475], [2.278, 0.937, 13.916], [1.313, 5.557, 10.183], [9.503, 8.277, 9.49], [3.861, 6.527, 9.949], [7.309, 5.194, 9.222], [5.132, 10.328, 6.146], [7.997, 4.582, 12.918], [1.743, 5.409, 5.946], [5.978, 4.854, 8.388], [0.676, 7.765, 14.27], [0.517, 6.892, 7.753], [3.333, 1.958, 9.837], [2.276, 6.878, 10.476], [0.481, 6.482, 6.179], [0.49, 7.967, 5.394], [2.345, 2.781, 5.461], [3.814, 0.568, 5.601], [5.439, 8.64, 10.544], [1.626, 8.138, 9.594], [1.299, 10.16, 13.566], [2.765, 4.144, 6.316], [6.256, 7.944, 6.821], [7.846, 4.128, 10.279], [2.577, 7.03, 12.034], [8.501, 5.274, 8.058], [4.818, 3.023, 11.992], [6.557, 0.323, 5.483], [7.849, 10.387, 6.414], [6.294, 8.768, 11.939], [8.681, 10.47, 10.585], [1.267, 0.123, 5.289], [0.958, 2.884, 9.486], [5.297, 0.058, 7.772], [2.272, 2.344, 8.632], [1.971, 1.234, 7.502], [5.749, 4.013, 6.998], [7.004, 6.656, 6.203], [9.087, 8.925, 10.914], [9.945, 2.268, 23.276], [7.106, 0.493, 20.058], [7.108, 3.995, 20.049], [0.49, 5.825, 19.579], [8.882, 8.001, 16.293], [3.547, 4.016, 23.702], [2.104, 7.515, 22.181], [4.695, 5.765, 23.269], [3.127, 4.023, 18.454], [4.413, 2.611, 17.893], [1.812, 0.567, 20.024], [9.943, 5.767, 23.284], [5.945, 5.766, 21.684], [5.987, 0.515, 23.65], [0.54, 2.25, 19.518], [1.816, 5.794, 17.994], [8.795, 7.518, 23.711], [9.783, 7.897, 19.302], [8.798, 0.524, 23.711], [1.721, 2.621, 17.957], [8.796, 4.016, 23.706], [4.694, 9.262, 23.274], [0.731, 9.298, 19.594], [0.694, 9.26, 21.699], [7.087, 5.556, 18.122], [7.347, 4.306, 14.791], [3.484, 7.099, 16.031], [0.738, 4.019, 23.649], [4.534, 7.53, 19.584], [4.618, 0.505, 19.575], [7.097, 2.3, 18.101], [3.222, 9.264, 21.887], [1.829, 7.48, 20.033], [9.575, 5.794, 18.089], [3.129, 7.524, 18.058], [8.474, 2.268, 21.887], [0.738, 0.517, 23.649], [7.36, 7.517, 22.177], [7.298, 2.444, 14.798], [3.546, 7.515, 23.701], [9.945, 9.266, 23.286], [5.711, 5.731, 19.599], [8.473, 9.269, 21.9], [3.219, 5.766, 21.886], [8.305, 0.687, 18.371], [0.701, 2.266, 21.693], [4.526, 4.065, 19.959], [9.879, 0.371, 19.527], [0.693, 5.77, 21.697], [3.225, 2.264, 21.892], [5.988, 4.022, 23.649], [5.62, 2.287, 19.531], [3.547, 0.513, 23.705], [5.64, 9.34, 19.596], [9.87, 4.025, 19.815], [1.844, 4.098, 20.064], [8.838, 4.396, 16.072], [7.361, 0.518, 22.183], [1.788, 9.007, 17.888], [8.472, 5.768, 21.896], [5.986, 7.512, 23.645], [8.163, 7.319, 18.154], [7.358, 4.018, 22.177], [8.439, 4.003, 18.373], [4.693, 2.265, 23.282], [6.896, 9.737, 15.364], [5.947, 2.272, 21.699], [7.08, 7.451, 19.963], [0.737, 7.518, 23.659], [5.948, 9.261, 21.692], [2.109, 4.015, 22.176], [2.11, 0.514, 22.178], [7.135, 9.336, 18.064], [0.224, 6.236, 15.957], [5.516, 1.255, 13.886], [10.143, 3.884, 11.521], [6.303, 7.252, 16.532], [5.469, 5.058, 14.931], [3.47, 0.298, 14.846], [3.139, 8.362, 13.961], [4.436, 5.57, 17.836], [6.032, 8.933, 16.648], [4.985, 6.15, 16.214], [4.582, 9.161, 17.583], [3.099, 0.644, 17.427], [9.822, 2.109, 15.471], [9.587, 2.312, 17.971], [5.485, 8.034, 13.083], [4.642, 5.459, 12.384]]}, "structure_after_r2SCAN": {"cell_angstrom": [10.5, 10.5, 29.0], "elements": "Si O O O O O O Si O Si O O Si O Si Si O O O O O O O Si O Si Si Si O Si O O Si O Si O O O Si Si O O O O O O Si Si O O O O O O Si Si O O O O O Si Si O O O O Si O Si O Si Hf O O Hf O O Hf Hf Hf O O Hf O O Hf O O O O O O Hf Hf O O Hf O O O O O O O O Hf O O Hf O O Hf Hf O O Hf O O O O O O Hf O Hf O O O Hf O O O Hf Hf Hf Hf O O O O O Hf Hf O Sr Sr O O O O Sr O Al Al O Sr Sr O O Sr", "tags": "11101010101011101001100101010110001111101001011000011100110100110100000121111222111222112121221211121112111222122122121122212111121221212121222211111111111111111", "positions_angstrom": [[8.551, 3.733, 11.646], [3.055, 1.315, 12.401], [9.174, 9.859, 14.014], [4.388, 4.452, 6.174], [1.499, 2.351, 14.467], [7.135, 4.186, 6.107], [2.352, 3.725, 11.537], [8.097, 5.47, 6.483], [8.102, 2.168, 11.884], [2.338, 1.19, 5.918], [6.469, 1.402, 9.898], [5.652, 2.505, 7.552], [5.29, 7.3, 9.691], [6.604, 6.385, 10.129], [0.073, 9.242, 13.425], [0.326, 8.301, 8.544], [7.806, 8.28, 11.645], [5.387, 7.601, 8.152], [7.51, 8.94, 7.085], [6.52, 10.489, 12.082], [8.982, 0.351, 16.414], [2.685, 3.723, 7.886], [7.8, 0.941, 7.676], [1.03, 4.059, 10.628], [9.202, 10.196, 5.53], [7.459, 0.917, 11.084], [0.176, 9.542, 5.861], [8.43, 9.673, 15.45], [9.549, 5.746, 5.782], [3.472, 2.517, 11.381], [10.328, 8.925, 11.853], [5.148, 8.707, 5.89], [6.307, 1.23, 8.323], [0.181, 9.492, 7.475], [2.249, 1.115, 13.846], [1.306, 5.586, 10.134], [9.493, 8.268, 9.475], [3.86, 6.564, 9.955], [7.308, 5.202, 9.22], [5.132, 10.328, 6.146], [8.016, 4.649, 12.856], [1.743, 5.409, 5.946], [5.978, 4.854, 8.388], [0.65, 8.013, 14.228], [0.517, 6.892, 7.753], [3.355, 1.976, 9.807], [2.265, 6.904, 10.451], [0.481, 6.482, 6.179], [0.49, 7.967, 5.394], [2.345, 2.781, 5.461], [3.814, 0.568, 5.601], [5.456, 8.676, 10.514], [1.633, 8.168, 9.569], [1.211, 10.401, 13.455], [2.765, 4.144, 6.316], [6.256, 7.944, 6.821], [7.86, 4.121, 10.246], [2.528, 7.062, 12.011], [8.501, 5.274, 8.058], [4.847, 3.118, 11.924], [6.557, 0.323, 5.483], [7.849, 10.387, 6.414], [6.285, 8.821, 11.927], [8.637, 10.489, 10.515], [1.267, 0.123, 5.289], [0.957, 2.887, 9.476], [5.297, 0.058, 7.772], [2.272, 2.344, 8.632], [1.971, 1.234, 7.502], [5.749, 4.013, 6.998], [7.004, 6.656, 6.203], [9.062, 8.958, 10.876], [9.834, 2.539, 23.132], [7.008, 0.757, 19.908], [6.998, 4.263, 19.91], [0.393, 6.094, 19.44], [8.798, 8.254, 16.168], [3.436, 4.288, 23.558], [1.993, 7.787, 22.036], [4.584, 6.036, 23.124], [3.027, 4.288, 18.317], [4.312, 2.875, 17.757], [1.709, 0.834, 19.862], [9.832, 6.039, 23.14], [5.834, 6.037, 21.54], [5.876, 0.786, 23.506], [0.438, 2.511, 19.377], [1.72, 6.057, 17.849], [8.684, 7.79, 23.567], [9.696, 8.136, 19.175], [8.687, 0.795, 23.566], [1.602, 2.897, 17.803], [8.685, 4.287, 23.562], [4.582, 9.534, 23.13], [0.626, 9.554, 19.456], [0.583, 9.532, 21.555], [6.99, 5.809, 17.979], [7.282, 4.479, 14.705], [3.416, 7.32, 15.895], [0.627, 4.29, 23.505], [4.438, 7.791, 19.442], [4.522, 0.764, 19.432], [6.994, 2.563, 17.962], [3.111, 9.535, 21.742], [1.742, 7.743, 19.885], [9.474, 6.047, 17.957], [3.038, 7.79, 17.921], [8.363, 2.54, 21.743], [0.627, 0.789, 23.505], [7.249, 7.789, 22.033], [7.246, 2.626, 14.751], [3.435, 7.787, 23.557], [9.834, 9.538, 23.142], [5.61, 5.989, 19.463], [8.362, 9.541, 21.756], [3.108, 6.037, 21.741], [8.196, 0.945, 18.224], [0.59, 2.538, 21.549], [4.415, 4.327, 19.827], [9.777, 0.611, 19.358], [0.582, 6.042, 21.553], [3.114, 2.536, 21.748], [5.876, 4.294, 23.505], [5.517, 2.553, 19.39], [3.436, 0.785, 23.561], [5.55, 9.603, 19.458], [9.768, 4.288, 19.69], [1.74, 4.359, 19.918], [8.775, 4.621, 15.952], [7.25, 0.79, 22.038], [1.687, 9.26, 17.745], [8.361, 6.04, 21.752], [5.875, 7.783, 23.501], [8.065, 7.569, 18.023], [7.247, 4.29, 22.033], [8.342, 4.26, 18.265], [4.582, 2.537, 23.137], [6.816, 9.966, 15.226], [5.836, 2.543, 21.554], [6.979, 7.722, 19.815], [0.626, 7.789, 23.514], [5.836, 9.533, 21.548], [1.998, 4.287, 22.032], [1.999, 0.786, 22.034], [7.046, 9.598, 17.916], [0.131, 6.448, 15.848], [5.501, 1.367, 13.861], [10.16, 3.918, 11.5], [6.216, 7.502, 16.404], [5.4, 5.24, 14.849], [3.402, 0.449, 14.794], [3.078, 8.554, 13.852], [4.348, 5.826, 17.711], [5.938, 9.175, 16.516], [4.918, 6.382, 16.097], [4.49, 9.415, 17.446], [2.994, 0.896, 17.342], [9.831, 2.374, 15.403], [9.481, 2.567, 17.851], [5.441, 8.102, 13.051], [4.5, 5.515, 12.429]]}, "run_times": ["melt and quench of 2 cells with the learned potential PET-MAD, 64 runs (161 atoms): 2,512 to 5,317 s each on 4 vCPUs (AMD EPYC, Intel Xeon).", "r²SCAN relaxation, 128 runs (161 atoms): 124 to 1,238 s each on 16 vCPUs (AMD EPYC, Intel Xeon).", "HSE06 single point, 4 runs (161 atoms): 548 to 778 s each on 16 vCPUs (AMD EPYC, Intel Xeon)."]}